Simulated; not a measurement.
{"formula": "YbRu", "space_group": "Pm-3m", "property": "optical response and colour of a metal", "method": {"name": "r²SCAN", "program": "dft", "known_error": "In our tests on 21 metals, its reflectance near 633 nm missed the measured one by 4 percentage points in the median, but by 19 to 28 in copper, TiN and AuAl₂, and in an earlier test by 38 in VN."}, "notes": ["The spectrum is that of independent particles, without local fields or spin–orbit coupling. The free electrons' damping isn't calculated, but taken as 0.1 eV. The transitions between bands are smeared by 0.1 eV, and their lifetimes, which would smooth peaks and dips, are left out.", "A reflectance is a flat surface's at normal incidence, and the colour is that of its mirror reflection in daylight. They and ε are means over polarisations. The film is free-standing and has that mean ε, and the sunlight is AM1.5G. The sphere is far smaller than the wavelength, and a value for a range is a mean over photon energy.", "These are the figures of the magnetic order that is given, and can change much with that order. The plasma energy and colour can be far off if the moments are false. Correlation, which makes the electrons of a narrow f band heavier, is left out, so the real plasma energies are probably lower. r²SCAN misplaces the f levels of Yb, so the transitions from or to them are unreliable.", "The lowest plasmon is taken as the first energy at which ε₁ rises through zero with an ε₂ under 2, or under 5 if that zero is sharp. The strongest peak of energy loss can lie far higher. Over 8 eV ε₁ often grazes zero, so the plasmon can be many eV wide, and another zero could have counted. Its energy hasn't been tested against measurement.", "The remaining notes are on the crystal's structure and ground state.", "r²SCAN binds trivalent Yb too weakly, by about 0.6 eV for each Yb atom beyond its usual error, and divalent YbCl₂ by 0.4, in our tests against measurement. It also puts Yb's filled 4f levels too high, which narrows the gap of a compound of divalent Yb or closes it.", "r²SCAN can give a metal moments that are too large, or that the real one lacks, and can choose the wrong order."], "values": {"unscreened_plasma_energy_of_free_electrons_eV": 6.49, "lowest_plasmon_eV": 12.04, "interband_onset_eV": null, "reflectance_percent": {"450 nm": 39, "550 nm": 56, "633 nm": 60, "650 nm": 61}, "permittivity_at_633_nm": {"ε1": -7.2, "ε2": 12}, "interband_ε2": {"0.5 eV": 46, "0.75 eV": 46, "1 eV": 30, "1.25 eV": 9.7, "1.5 eV": 9.4, "2 eV": 12, "3 eV": 8.8, "5 eV": 13}, "plasmonic_quality_−ε1/ε2_at_633_nm": 0.58, "colour_CIELAB": {"L*": 79, "a*": -2, "b*": 16, "C*": 16}, "sunlight_absorbed_by_an_opaque_piece_percent": 32, "daylight_through_a_10_nm_film_percent": 37, "absorption_of_a_small_sphere_in_water_um2_per_um3": {"400 to 700 nm": 25, "700 to 1350 nm": 4.8}, "mean_interband_ε2_from_800_to_2500_nm": 29}, "structure": {"cell": {"a": 3.331}, "sites": [["Yb", "1a", 0, 0, 0], ["Ru", "1b", 0.5, 0.5, 0.5]], "relaxed_in": "r²SCAN", "starting_structure": "a calculated one from the Materials Project"}, "ground_state": {"method": "r²SCAN", "program": "dft", "energy_above_hull_meV_per_atom": 140, "magnetic_order": "antiferromagnetic"}, "notes_on_the_results": {"notes": ["The mean ε₁ first rises through zero at 2.77 eV, but with an ε₂ of 8.4 that is too damped to count as a plasmon. The lowest zero that is sharp, or has little loss, is the plasmon at 12.04 eV.", "Up to 8 eV, the mean ε₂ of the transitions between bands has local peaks of 12 at 1.8 eV and 13 at 4.9 eV. It is already over 1 at 0.3 eV, the lowest energy that is looked at, so no onset is given. A clear window, in which it stays under 1 just above the plasmon, is looked for only where the plasmon lies under 5 eV.", "Between 0.5 and 5 eV, a small sphere of it in water absorbs with its most prominent peak at 2.58 eV, where its cross-section for each volume is 34 μm² per μm³ and ε is −2.2 + 7.9i. The sphere's plasmon needs ε₁ near −3.5 and a small ε₂."]}, "run_times": {"this_property": ["r²SCAN single point with independent-particle optics (4 atoms, 14×14×14 k-mesh, 43 empty bands, spin-polarised): 13 min on 4 vCPUs (AMD EPYC)."]}}